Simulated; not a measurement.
{"material": "Pm-3n Nb₃Pt(100) on Fm-3m ThSe(100)", "family": "joints between two conductors", "design": {"substrate": "ThSe", "film": "Nb3Pt", "fit": 1}, "method": "One abrupt interface between two stoichiometric slabs in vacuum, at 0 K, with the film strained to the substrate. Indices are on the axes of each space group's standard setting. Each crystal was relaxed beforehand in r²SCAN+rVV10 in VASP. The learned potential PET-MAD ranked its faces and endings, and with D3 chose the arrangement, and but for magnetic metals and some other magnets set the film's thinning and inner displacements and each slab's far face, which DFT holds as they are. r²SCAN+rVV10 in our DFT code (PAW, 480 eV, dipole correction) relaxed up to 6 Å on each side of the interface, and the same atoms of each slab alone, for up to three pairs of endings. The values are those of the pair with the highest work of separation less the cost of its two cuts, which is the potential's less what the bare slabs gain in DFT.", "check_against_measurements": {"summary": "The works were compared with published values for 30 pairs. The 6 pairs of solid elements, whose values rest on estimated surface energies, were 0.27 J/m² off (root mean square), but the 24 of a metal on a carbide, nitride or boride, mostly measured as liquid drops and then raised by 28% (the median by which the solid metals' calculated surface energies exceed their liquids' measured surface tensions), were 1.3 J/m² too high on average, and their differences hardly beat predicting none (1.15 against 1.26 J/m²). The work functions of 41 faces, nearly all of elements, were 0.31 eV off, and 0.11 eV too low on average. Works between other compounds, and the distance, are unchecked. About a fifth of the library was added after this comparison: most of its magnets, ordered alloys and semimetals, every crystal of over 24 atoms, and those with Pr, Nd or a noble gas.", "properties": {"work of separation": {"bar": "missed, with an error in a change of 1.18 J/m², against a bar of 0.45 and 1.44 for predicting no change", "least_change_taken_as_resolved": "1.45 J/m²"}, "contact potential": {"bar": "missed, with an error in a change of 0.41 eV, against a bar of 0.30 and 0.82 for predicting no change", "least_change_taken_as_resolved": "0.45 eV"}}}, "warnings": ["Nothing tests how far the two crystals would react in time, or whether this interface could be grown. Other faces, endings or oxygen contents can give very different values."], "substrate": {"formula": "ThSe", "space_group": "Fm-3m", "lattice_lengths_A": [5.926, 5.926, 5.926], "face": "(100)", "cells_in_the_ending": 1, "outer_planes_before_relaxing": "ThSe, ThSe at 3.0 Å", "on_the_relaxed_bare_face": "each element's outermost atom lies at a depth of 0.0 Å for Se and 0.6 Å for Th", "bare_work_function_eV": 2.68}, "film": {"formula": "Nb3Pt", "space_group": "Pm-3n", "lattice_lengths_A": [5.159, 5.159, 5.159], "face": "(100)", "cells_in_the_ending": 1, "outer_planes_before_relaxing": "Nb₂Pt, Nb at 1.3 Å, Nb₂Pt at 2.6 Å", "on_the_relaxed_bare_face": "each element's outermost atom lies at a depth of 0.0 Å for Nb and 0.1 Å for Pt", "note": "The lattice lengths are the unstrained crystal's, and the bare levels the strained film's.", "bare_work_function_eV": 4.39}, "fit": "5 cells of Nb₃Pt(100) on 8 of ThSe(100), with [02-1] along [001], in 140.5 Å² and 164 atoms; the film is strained by +2.7% and +2.7% in the plane and −1.7% along its normal", "values": {"work_of_separation_J_per_m2": 2.57, "shortest_distance_across_A": 2.56, "contact_potential_eV": 1.71}, "standard_errors": {}, "definitions": {"work_of_separation_J_per_m2": "The energy to part the interface into two relaxed slabs, with the film still strained.", "shortest_distance_across_A": "The shortest distance between an atom of the substrate and one of the film.", "contact_potential_eV": "The film's work function less the substrate's, on the bare faces that join."}, "search": ["the learned potential PET-MAD, with D3's dispersion, relaxed 32 placings of 2 pairs of endings, and has a work of separation of 2.69 J/m² for this one", "ThSe ends, before relaxing and in one cell of its face, in ThSe, ThSe at 3.0 Å", "Nb₃Pt ends, before relaxing and in one cell of its face, in Nb₂Pt, Nb at 1.3 Å, Nb₂Pt at 2.6 Å"], "other_endings": ["in the same DFT with Nb₃Pt ending in Nb, Nb₂Pt at 1.3 Å, Nb at 2.6 Å, which ranks 0.59 J/m² behind: contact potential +1.26 eV and work of separation 2.03 J/m², with a bare work function of 3.94 eV for Nb₃Pt and Nb–Se nearest across (its joined cell's furthest atom, of Th, moved 0.63 Å)"], "bonding": "shortest distance across 2.56 Å (Nb–Se, the film's atom first); contacts within 1.17 times their covalent radii and 0.7 Å of both atoms' shortest: Nb–Se 8.5 per nm² at 2.56–3.01 Å, Pt–Th 5.0 per nm² at 2.75–3.39 Å, Pt–Se 2.1 per nm² at 2.77–2.97 Å, Nb–Th 7.1 per nm² at 3.00–3.38 Å", "structure": {"cell_A": [[8.381, 8.381, 0.0], [-8.381, 8.381, 0.0], [0.0, 0.0, 36.0]], "symbols": "Th Se Th Se Th Se Th Se Th Se Th Se Th Se Th Se Th Se Th Se Th Se Th Se Th Se Th Se Th Se Th Se Th Se Th Se Th Se Th Se Th Se Th Se Th Se Th Se Th Se Th Se Th Se Th Se Th Se Th Se Th Se Th Se Nb Nb Nb Pt Nb Nb Nb Pt Nb Nb Nb Pt Nb Nb Nb Pt Nb Nb Nb Pt Nb Nb Nb Pt Nb Nb Nb Pt Nb Nb Nb Pt Nb Nb Nb Pt Nb Nb Nb Pt Nb Nb Nb Pt Nb Nb Nb Pt Nb Nb Nb Pt Nb Nb Nb Pt Nb Nb Nb Pt Nb Nb Nb Pt Nb Nb Nb Pt Nb Nb Nb Pt Nb Nb Nb Pt Nb Nb Nb Pt Nb Nb Nb Pt Nb Nb Nb Pt Nb Nb Nb Pt Nb Nb Nb Pt Nb Nb Nb Pt", "substrate_atoms": 64, "positions_from_the_learned_potential_A": [[-2.08, 6.21, 7.17], [4.21, 12.5, 6.56], [4.2, 12.54, 9.66], [-2.08, 6.25, 10.02], [-2.04, 6.41, 12.99], [-4.14, 4.29, 12.9], [-3.76, 4.45, 16.17], [-1.79, 6.6, 15.97], [-2.08, 10.4, 7.17], [-4.17, 8.31, 6.56], [-4.18, 8.35, 9.66], [-2.08, 10.44, 10.02], [-2.17, 10.38, 12.94], [-4.31, 8.3, 12.61], [-3.94, 8.69, 15.54], [-1.98, 10.92, 15.8], [-6.27, 10.4, 7.17], [0.02, 16.69, 6.56], [0.01, 16.73, 9.66], [-6.27, 10.44, 10.02], [2.13, 2.15, 13.16], [0.02, 0.09, 12.74], [-0.23, 16.41, 15.81], [-6.49, 10.07, 16.28], [2.12, 6.21, 7.17], [0.02, 4.12, 6.56], [0.01, 4.16, 9.66], [2.11, 6.25, 10.02], [2.1, 6.26, 12.88], [-0.02, 4.22, 12.73], [-0.04, 3.9, 15.8], [1.8, 6.27, 15.72], [2.12, 10.4, 7.17], [0.02, 8.31, 6.56], [0.01, 8.35, 9.66], [2.11, 10.44, 10.02], [2.17, 10.57, 13.0], [0.1, 8.45, 12.87], [0.07, 8.89, 16.12], [2.47, 10.74, 15.98], [2.12, 14.59, 7.17], [0.02, 12.5, 6.56], [0.01, 12.54, 9.66], [2.11, 14.63, 10.02], [1.97, 14.6, 12.97], [-0.08, 12.47, 12.65], [0.34, 12.84, 15.63], [-5.99, 6.57, 15.89], [-2.08, 14.59, 7.17], [-4.17, 12.5, 6.56], [-4.18, 12.54, 9.66], [-2.08, 14.63, 10.02], [-2.0, 14.69, 13.06], [-4.13, 12.61, 12.76], [3.76, 3.95, 15.87], [-2.34, 14.27, 15.99], [6.31, 10.4, 7.17], [4.21, 8.31, 6.56], [4.2, 8.35, 9.66], [6.3, 10.44, 10.02], [-2.12, 2.14, 12.86], [4.2, 8.37, 12.98], [4.05, 8.08, 16.33], [6.12, 10.23, 15.69], [-0.98, 9.53, 29.44], [-3.06, 7.43, 28.27], [-0.57, 6.61, 28.27], [-3.5, 10.37, 28.37], [-0.98, 9.53, 27.07], [-3.92, 9.11, 25.84], [-4.76, 6.6, 25.85], [-1.82, 7.02, 25.81], [-0.98, 9.54, 24.53], [-3.08, 7.44, 23.29], [-0.56, 6.59, 23.29], [-3.5, 10.37, 23.29], [-1.0, 9.53, 21.96], [-3.95, 9.12, 20.73], [-4.76, 6.61, 20.78], [-1.81, 6.99, 20.82], [-0.97, 9.45, 19.39], [-3.09, 7.4, 18.36], [-0.59, 6.52, 18.41], [-3.54, 10.28, 18.31], [4.05, 7.86, 29.44], [1.97, 5.76, 28.27], [4.46, 4.93, 28.27], [1.53, 8.69, 28.37], [4.04, 7.86, 27.07], [1.11, 7.44, 25.84], [0.27, 4.93, 25.85], [3.21, 5.34, 25.81], [4.04, 7.86, 24.53], [1.95, 5.76, 23.29], [4.47, 4.92, 23.29], [1.53, 8.69, 23.29], [4.05, 7.84, 21.99], [1.12, 7.41, 20.82], [0.35, 4.92, 20.83], [3.2, 5.32, 20.82], [4.09, 7.9, 19.46], [2.0, 5.82, 18.3], [4.64, 5.21, 18.44], [1.61, 8.6, 18.44], [-2.66, 4.5, 29.44], [3.64, 10.78, 28.27], [6.14, 9.96, 28.27], [-5.17, 5.34, 28.37], [-2.66, 4.51, 27.07], [2.78, 12.47, 25.84], [1.95, 9.96, 25.85], [4.89, 10.37, 25.81], [-2.66, 4.51, 24.53], [3.63, 10.79, 23.29], [6.15, 9.95, 23.29], [-5.18, 5.34, 23.29], [-2.67, 4.52, 21.98], [2.78, 12.47, 20.83], [1.91, 9.97, 20.84], [4.93, 10.36, 20.84], [-2.78, 4.49, 19.42], [3.6, 10.69, 18.47], [6.15, 10.05, 18.28], [3.08, 13.64, 18.43], [2.37, 2.83, 29.44], [0.29, 0.73, 28.27], [-5.59, 8.28, 28.27], [-0.14, 3.66, 28.37], [2.37, 2.83, 27.07], [-0.57, 2.41, 25.84], [6.98, 8.28, 25.85], [-6.85, 8.7, 25.81], [2.37, 2.83, 24.53], [0.28, 0.73, 23.29], [-5.58, 8.27, 23.29], [-0.15, 3.67, 23.29], [2.4, 2.8, 21.91], [-0.53, 2.39, 20.83], [6.98, 8.29, 20.8], [-6.81, 8.65, 20.77], [2.48, 2.93, 19.22], [0.34, 1.0, 18.49], [-5.66, 8.11, 18.18], [-0.28, 3.8, 18.47], [0.7, 14.56, 29.44], [-1.38, 12.46, 28.27], [1.11, 11.63, 28.27], [6.56, 7.02, 28.37], [0.69, 14.56, 27.07], [-2.24, 14.14, 25.84], [-3.08, 11.63, 25.85], [-0.14, 12.05, 25.81], [0.69, 14.57, 24.53], [-1.4, 12.47, 23.29], [1.12, 11.62, 23.29], [6.56, 7.02, 23.29], [0.67, 14.57, 21.94], [-2.22, 14.13, 20.77], [-3.04, 11.62, 20.75], [-0.18, 12.07, 20.78], [0.59, 14.55, 19.33], [-1.43, 12.24, 18.19], [1.08, 11.52, 18.4], [6.65, 7.26, 18.37]], "relaxed_positions_A": [[-2.08, 6.21, 7.17], [4.21, 12.5, 6.56], [4.2, 12.54, 9.66], [-2.08, 6.25, 10.02], [-2.05, 6.31, 13.01], [-4.15, 4.22, 12.78], [-3.94, 4.4, 15.96], [-1.84, 6.48, 16.01], [-2.08, 10.4, 7.17], [-4.17, 8.31, 6.56], [-4.18, 8.35, 9.66], [-2.08, 10.44, 10.02], [-2.11, 10.45, 12.95], [-4.21, 8.32, 12.61], [-3.94, 8.63, 15.57], [-1.99, 10.84, 15.87], [-6.27, 10.4, 7.17], [0.02, 16.69, 6.56], [0.01, 16.73, 9.66], [-6.27, 10.44, 10.02], [2.13, 2.09, 13.05], [0.02, 0.01, 12.69], [-0.29, 16.46, 15.77], [-6.49, 10.06, 16.14], [2.12, 6.21, 7.17], [0.02, 4.12, 6.56], [0.01, 4.16, 9.66], [2.11, 6.25, 10.02], [2.06, 6.23, 12.89], [-0.01, 4.16, 12.7], [-0.05, 3.9, 15.78], [1.82, 6.21, 15.71], [2.12, 10.4, 7.17], [0.02, 8.31, 6.56], [0.01, 8.35, 9.66], [2.11, 10.44, 10.02], [2.13, 10.53, 13.01], [0.05, 8.41, 12.8], [0.06, 8.74, 16.0], [2.39, 10.65, 15.96], [2.12, 14.59, 7.17], [0.02, 12.5, 6.56], [0.01, 12.54, 9.66], [2.11, 14.63, 10.02], [2.08, 14.64, 12.95], [-0.02, 12.53, 12.62], [0.3, 12.77, 15.63], [-6.09, 6.58, 15.9], [-2.08, 14.59, 7.17], [-4.17, 12.5, 6.56], [-4.18, 12.54, 9.66], [-2.08, 14.63, 10.02], [-2.05, 14.65, 13.05], [-4.16, 12.59, 12.72], [3.79, 3.93, 15.83], [-2.32, 14.23, 16.02], [6.31, 10.4, 7.17], [4.21, 8.31, 6.56], [4.2, 8.35, 9.66], [6.3, 10.44, 10.02], [-2.1, 2.08, 12.89], [4.17, 8.34, 12.89], [4.06, 8.1, 16.24], [6.1, 10.28, 15.7], [-0.98, 9.53, 29.46], [-3.06, 7.43, 28.29], [-0.56, 6.6, 28.29], [-3.5, 10.37, 28.4], [-0.98, 9.53, 27.09], [-3.92, 9.11, 25.87], [-4.75, 6.6, 25.87], [-1.82, 7.02, 25.83], [-0.98, 9.54, 24.56], [-3.08, 7.44, 23.32], [-0.55, 6.59, 23.32], [-3.5, 10.37, 23.31], [-1.0, 9.53, 21.98], [-3.94, 9.1, 20.75], [-4.72, 6.6, 20.77], [-1.81, 7.01, 20.84], [-0.99, 9.44, 19.42], [-3.11, 7.34, 18.33], [-0.54, 6.51, 18.42], [-3.54, 10.29, 18.35], [4.05, 7.85, 29.46], [1.97, 5.75, 28.29], [4.46, 4.93, 28.29], [1.53, 8.69, 28.4], [4.04, 7.86, 27.09], [1.11, 7.44, 25.87], [0.27, 4.93, 25.87], [3.21, 5.34, 25.83], [4.05, 7.86, 24.56], [1.95, 5.76, 23.32], [4.47, 4.92, 23.32], [1.53, 8.69, 23.31], [4.06, 7.86, 22.02], [1.13, 7.43, 20.81], [0.33, 4.95, 20.86], [3.17, 5.35, 20.81], [4.1, 7.92, 19.5], [2.0, 5.78, 18.26], [4.6, 5.21, 18.42], [1.58, 8.57, 18.41], [-2.65, 4.5, 29.46], [3.65, 10.78, 28.29], [6.14, 9.96, 28.29], [-5.17, 5.34, 28.4], [-2.66, 4.5, 27.09], [2.78, 12.46, 25.87], [1.95, 9.95, 25.87], [4.89, 10.37, 25.83], [-2.66, 4.51, 24.56], [3.63, 10.79, 23.32], [6.15, 9.94, 23.32], [-5.18, 5.34, 23.31], [-2.66, 4.5, 22.0], [2.78, 12.45, 20.79], [1.93, 9.96, 20.79], [4.95, 10.37, 20.84], [-2.72, 4.49, 19.43], [3.63, 10.67, 18.39], [6.15, 10.05, 18.25], [3.11, 13.64, 18.42], [2.37, 2.83, 29.46], [0.29, 0.72, 28.29], [-5.59, 8.28, 28.29], [-0.14, 3.66, 28.4], [2.37, 2.83, 27.09], [-0.57, 2.41, 25.87], [6.98, 8.28, 25.87], [-6.85, 8.69, 25.83], [2.37, 2.83, 24.56], [0.28, 0.73, 23.32], [-5.58, 8.27, 23.32], [-0.15, 3.66, 23.31], [2.4, 2.83, 21.95], [-0.52, 2.37, 20.85], [6.99, 8.26, 20.78], [-6.8, 8.61, 20.79], [2.5, 2.89, 19.31], [0.34, 1.01, 18.45], [-5.66, 8.16, 18.13], [-0.19, 3.77, 18.53], [0.7, 14.56, 29.46], [-1.38, 12.46, 28.29], [1.11, 11.63, 28.29], [6.56, 7.01, 28.4], [0.69, 14.56, 27.09], [-2.24, 14.14, 25.87], [-3.08, 11.63, 25.87], [-0.14, 12.04, 25.83], [0.69, 14.56, 24.56], [-1.4, 12.46, 23.32], [1.12, 11.62, 23.32], [6.56, 7.02, 23.31], [0.69, 14.54, 21.95], [-2.24, 14.12, 20.78], [-3.06, 11.64, 20.74], [-0.19, 12.06, 20.76], [0.62, 14.52, 19.35], [-1.42, 12.29, 18.14], [1.08, 11.48, 18.36], [6.68, 7.19, 18.36]], "largest_force_eV_per_A": 0.062}, "run_times": ["structure search with the learned potential PET-MAD and D3 (164 atoms): 328 s on 16 vCPUs (AMD EPYC).", "r²SCAN+rVV10 relaxation of a slab in our DFT code, 5 runs (64 to 164 atoms): 155 to 2,681 s each on 16 vCPUs (AMD EPYC, Intel Xeon).", "r²SCAN+rVV10 single point of a slab in our DFT code, 2 runs (164 atoms): 371 to 413 s each on 60 vCPUs (AMD EPYC).", "r²SCAN+rVV10 single point of a slab in our DFT code, 3 runs (64 to 100 atoms): 130 to 422 s each on 16 vCPUs (AMD EPYC, Intel Xeon)."]}